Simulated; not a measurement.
{"formula": "GeSe", "space_group": "Pnma", "property": "point defect", "of": {"defect": "interstitial H"}, "method": {"name": "r²SCAN+rVV10 supercell at one k-point, searched from several starting structures in PBEsol, corrected for its size, and set against HSE06's band edges, with the energies of the states that are stable or nearly so from a larger supercell of 96 atoms", "program": "VASP 6.6.1, with our DFT code for the band edges and the permittivity, and pydefect 0.10.1 for the correction", "known_error": "Hydrogen's levels were 0.07 eV from measured ones on average in eight semiconductors; formation energies were 0.5 eV off for Schottky and Frenkel pairs, nearly all in halides, and a like calculation of neutral oxygen vacancies was 0.8 eV off; those tests had no larger supercell."}, "notes": ["Charges from +1 to −1 were calculated, in a supercell of 48 atoms whose images lie 9.9 Å apart. There, at one mean-value k-point, away from Γ, VASP relaxed 26 defect structures with PBEsol, and then, with r²SCAN+rVV10, the best at each charge that the defect held. A relaxation stops, often at its first step in the second functional, once it is predicted to gain under 4 meV more in the first or 8 meV in the second, and that gain is counted. One that runs out of steps may have up to 50 meV left. The size correction (after Kumagai and Oba) uses a static permittivity of 17 to 22 by axis.", "H₂ is taken as no richer than at 1000 K and 1 bar, and all else is at 0 K.", "Only the nearest neighbours are listed, so longer bonds may be left out.", "The remaining notes are on the crystal's structure and ground state.", "A real form can lie above another if it is made at high pressure or temperature. DFT can also misrank two forms, as r²SCAN puts rutile above anatase, and hcp Co above bcc."], "caution": "The crystal's structure or ground state is in some doubt; see the notes after the results.", "structure": {"cell": {"a": 10.957, "b": 3.798, "c": 4.547}, "sites": [["Ge", "4c", 0.1242, 0.25, 0.1164], ["Se", "4c", 0.3518, 0.25, 0.9896]], "relaxed_in": "r²SCAN+rVV10", "starting_structure": "a measured one from the Crystallography Open Database"}, "values": {"host_band_gap_eV": 1.36, "stable_charges": [1, -1], "transition_levels": [{"charges": "+1/-1", "above_valence_band_eV": 0.87, "below_conduction_band_eV": 0.49}], "formation_energy_with_fermi_level_at_valence_band_top_eV": {"+1": 0.7, "-1": 2.44}, "formation_energy_with_fermi_level_in_mid_gap_eV": 1.38, "growth_for_these_energies": {"favours_the_defect": "most", "chemical_potentials_from_elements_at_0_K_eV": {"H": -0.71}, "in_equilibrium_with": ["H₂ gas at 1000 K and 1 bar"]}}, "ground_state": {"method": "r²SCAN+rVV10", "program": "our DFT code", "energy_above_hull_meV_per_atom": 29, "magnetic_order": "none"}, "notes_on_the_results": {"notes": ["Aligned by the mean electrostatic potential, HSE06's valence-band top lies 0.13 eV below r²SCAN+rVV10's, and its conduction-band bottom 0.20 eV above r²SCAN+rVV10's, whose gap is 1.02 eV with the supercell's settings. Unless it is said below, a deep level stays put while those edges move, so its depth changes by that edge's shift.", "With r²SCAN+rVV10, VASP also relaxed the states that are stable or nearly so in a larger supercell, of 96 atoms whose images lie 14.2 Å apart, and corrected them likewise. That changed their energies by +0.02 eV at +1, +0.01 eV at 0 and +0.08 eV at −1. The results include those changes, while the structures and any other state's energy are the first cell's. Counting from the valence-band top, the first cell alone gave (+1/−1) at 0.84 eV.", "The level (+1/−1) takes more than one electron at once (negative U), and there the charge 0 lies 0.48 eV higher by a hydrogen-like estimate.", "At a charge of +1, it has 1 Ge at 1.52 Å. At a charge of −1, it has 2 Ge at 1.76 to 1.79 Å.", "The remaining notes are on the crystal's structure and ground state.", "The crystal lies 29 meV per atom above another structure of this formula, one from Alexandria in space group R-3m.", "At its size, the gap in r²SCAN+rVV10 is typically 20 to 40% too narrow, by our tests, and can be under half the real one."]}, "run_times": {"this_property": ["Our DFT code, r²SCAN single point, 2 runs (8 atoms): 8 s (60 k-points) and 13 s (210 k-points) on 4 vCPUs (AMD EPYC).", "Our DFT code, r²SCAN single point with band energies, 3 runs (8 atoms): from 5 s (120 k-points, bands at 4 k-points) to 14 s (60 k-points, bands at 84 k-points) on 4 vCPUs (AMD EPYC), summing to 28 s.", "Our DFT code, HSE06 single point with band energies (8 atoms, 108 k-points, bands at 6 k-points): 1.9 min on 16 vCPUs (AMD EPYC).", "Our DFT code, r²SCAN DFPT Γ-point phonons, permittivity and Born charges with their ground state (8 atoms, 120 k-points, 576-point k-mesh for the density and further k-points of its own for the field's response): 93 s on 16 vCPUs (AMD EPYC).", "pydefect, finite-size charge corrections, 26 runs: 2 to 3 s each on 4 vCPUs, summing to 60 s.", "Its runs, timed or not, include those on the perfect crystal, and any on an element, but not those behind its hull of competing phases."]}}